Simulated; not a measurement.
{"formula": "Ca2Zn5In", "space_group": "Cmcm", "property": "orbital make-up of the electronic states", "method": {"name": "r²SCAN, with Löwdin's projections of the states", "program": "our DFT code", "known_error": "In our tests on 61 crystals, our DFT code and VASP agreed within 0.05 eV on a centre and 1 point on a share nine times in ten, but another choice of orbitals often changes a share by 10 to 60% of itself, and typically moves a centre by 0.1 eV, or by 0.3 for an early metal's d and 0.7 for a metal's p."}, "notes": ["Our DFT code projects the states on free atoms' orbitals, made orthogonal by Löwdin's method, and our own script averages over energy, so counts and shares are approximate.", "A shell's centre is the mean energy of the middle 80% of its filled states, over all its element's atoms, and its marks are the means around their 10% and 90% points. Its count includes its share of the bonds, so a formally empty shell has one too.", "In our tests against measurement (in arXiv:1505.05245 and arXiv:2007.11150), r²SCAN put the d states of Zn and Cd 1.6 to 3.2 eV too high.", "Energies are from the Fermi level, and states are counted down to −17 eV. A shell may have gaps between its marks, so its centre is a mean and needn't be a level. Weight in a distant band can pull a mark far out, and the centre too.", "Densities of states are of both spins, and are converged to about 5%, except beside narrow peaks and in dips. Those at the Fermi level are averaged over about 0.1 eV, so beside a steep edge they take in its tail.", "The empty d shell of Ca is projected on for the shares, and not for the counts.", "The d shell of Ca is wide enough to take in part of the neighbours' states, so its weight at the Fermi level can be too high.", "These states are calculated without spin–orbit coupling, which would split In 5p."], "caution": "Some of these results are doubtful; see the notes after them.", "values": {"filled_shells": {"Zn 3d": {"electrons_per_atom": 10.0, "centre_eV": -7.42, "lower_mark_eV": -7.9, "upper_mark_eV": -7.0}, "In 5s": {"electrons_per_atom": 1.6, "centre_eV": -5.58, "lower_mark_eV": -7.7, "upper_mark_eV": -2.2}, "In 5p": {"electrons_per_atom": 3.4, "centre_eV": -1.85, "lower_mark_eV": -4.9, "upper_mark_eV": -0.4}}, "states_at_the_fermi_level_per_eV_per_atom": 0.5, "mean_states_per_eV_per_atom_in_ranges_from_the_fermi_level": {"−1.5 to 0 eV": 0.44, "−0.3 to 0 eV": 0.49, "0 to 0.3 eV": 0.48, "0 to 1.5 eV": 0.36}, "shares_at_the_fermi_level_percent": {"Ca 3d": 33, "In 5p": 18, "Zn 3d": 1, "In 5s": 1, "the rest": 47}, "states_at_the_fermi_level_per_eV_per_atom_of_its_element": {"Ca 3d": 0.65, "Zn 3d": 0.008, "In 5s": 0.029, "In 5p": 0.72}}, "structure": {"cell": {"a": 4.374, "b": 16.243, "c": 9.243}, "sites": [["Ca", "4a", 0, 0, 0], ["Ca", "4c", 0, 0.2029, 0.25], ["Zn", "4c", 0, 0.3915, 0.25], ["Zn", "8f", 0, 0.1846, 0.6122], ["Zn", "8f", 0, 0.3427, 0.5132], ["In", "4c", 0, 0.5573, 0.25]], "relaxed_in": "r²SCAN", "starting_structure": "a calculated one from the Alexandria database"}, "ground_state": {"method": "r²SCAN", "program": "our DFT code", "energy_above_hull_meV_per_atom": 37, "magnetic_order": "none"}, "notes_on_the_results": {"notes": ["Within 1.5 eV of the Fermi level the density of states, per eV and atom and averaged over about 0.1 eV, is highest (0.51) at +0.05 eV. It stays above half of that from −2.78 to +1.28 eV, which reaches beyond those 1.5 eV. Within 1.5 eV of the Fermi level it is lowest (0.24) at +1.40 eV.", "The rest of the states lies in shells that aren't named, such as most elements' outer s, or in no orbital, as between the atoms. At the Fermi level it is so large that the named shells are a poor description. Most metals' empty p shells aren't projected on, so their neighbours' counts and shares take in part of that weight."]}, "run_times": {"this_property": ["Our DFT code, r²SCAN single point with density of states, 2 runs (16 atoms, 324 k-points, 1,792-point k-mesh for the density of states): 65 to 76 s each on 16 vCPUs (AMD EPYC).", "Of these, the runs added for the analysis of the shells (methods run: r²SCAN) used 20 vCPU-minutes.", "Of these, the runs added for the analysis of the Fermi level (methods run: r²SCAN) used 17 vCPU-minutes.", "A calculation may also rest on runs that weren't added for it."]}}